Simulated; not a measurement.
{"title": "A matched pair for the selective deposition of Ru: Ru(dmbd)(CO)₃, with no inhibitor, on Ru(0001) and on chlorinated HfO₂", "precursor": "Ru(dmbd)(CO)₃ [tricarbonyl(2,3-dimethylbutadiene)ruthenium]", "co-reactant": "H₂ [hydrogen]", "series": ["Selective deposition: each precursor, with no inhibitor, on two surfaces. The first is bare Ru(0001), and the second is chlorinated monoclinic HfO₂(-111), with 2.3 terminal Cl and 6.9 bridging Cl per nm²", "Selective deposition: Ru(dmbd)(CO)₃ [tricarbonyl(2,3-dimethylbutadiene)ruthenium], with no inhibitor, on two surfaces. The first is bare Ru(0001), and the second is each member in turn"], "method": "Plane-wave PAW DFT, on periodic slabs. Learned potentials quenched any glass and proposed the poses and paths, and r²SCAN+rVV10 refined the lowest, so it gives the structures, bond lengths and charges. The other functionals' energies are single points on those structures, with hybrids only where the slab has a gap. A lower pose or path may exist, and only a few sorts of first reaction were searched.", "known_errors": "Such calculations failed our test of whether they predict a measured selectivity. A kinetic rule, which we fixed beforehand, turned their energies into a call of growth on one surface, on the other, or with no selectivity. It was right for 22 of 50 published cases (44%), where always saying “no selectivity” is right for 25. Of the 25 selective cases it got 6 and had 3 backwards, and it called 9 of the other 25 selective. Where all the functionals agreed it was right for 19 of 38. On 24 further cases it got 11, as does that same guess. This tests the slabs, the energies and that rule together, and says nothing of any one energy's accuracy. The simpler comparisons of rates that are given here weren't tested themselves, and neither they nor the methods' agreement should be read as a forecast of whether or where a film grows. Each surface is one small, ideal patch, which is taken to stay as it is. A rate is that of the most reactive site that was found, however scarce, so a face with few such sites can seem as reactive as one with many. Steps, grain boundaries, dirt, later reactions, the precursor's decomposition in the gas and the growth of nuclei are left out, so a ratio of first steps' rates isn't a film's selectivity. This method's transition states missed our check against measurements: r²SCAN+rVV10 put 18 of 19, mostly of small molecules on silicon and metals, lower against the gas than experiments do, and was off by 0.38 eV on average (76% of their mean size, or 3.7 decades in a rate at 250 °C), and rev-vdW-DF2 by 0.30 eV (59%). A second check judged r²SCAN+rVV10's mean errors by pass marks that we fixed beforehand. Its measurements are mostly of small molecules, and its desorptions mostly of weakly bound ones, near 200 K. The 55 free-energy barriers to desorption from metals were 22% off, mostly too high, which passes, but is no better than guessing one value for all (rev-vdW-DF2 was 30% off, mostly too low, and misses). Without Au and Ag r²SCAN+rVV10's error is 32%, which would miss. The 31 on bare oxides and graphite were 18% off, which passes (rev-vdW-DF2 was 29% off, and misses). The 20 prefactors of desorption were 1.5 decades off, mostly too high, which only just passes, but is no better than guessing one value for all. The 16 free-energy barriers to a first reaction on metals were 26% off, mostly too low, which misses (rev-vdW-DF2 was 26% off, mostly too low, and misses). The 14 free-energy barriers to a layer's decomposition on metals were 51% off, mostly too high, which misses, and is no better than guessing one value for all (rev-vdW-DF2 was 50% off, and misses). The worst was four times too high, in a perfect layer that left its fragments no free site, and 3 more layers gave no value. The 10 chances that a precursor reacts at a collision were 4.2 decades off, too high in 8, which misses, and is no better than guessing one value for all (rev-vdW-DF2 was 4.0 decades off, too high in 8, and misses). About half of those references are our estimates from the dose that saturates a face, whereas the calculation is for its best site. The 12 chances that H₂ or CH₄ reacts at a collision with a metal were 1.6 decades off, too high in 12, which passes (rev-vdW-DF2 was 1.0 decades off, too high in 10, and passes). The 43 full layers' densities were 27% off, which misses. On metals the outcome was right for 42 of 43 molecules that react on heating, and 18 of 27 that leave whole, which misses. Another 5 of its slowest cases hadn't ended. No rate was checked for a precursor of Mo, Ru or Hf, on a native oxide, or for any precursor on a layer.", "definitions": "Energies are electronic ones, in eV, with no zero-point term. A binding energy, a top and a reaction energy count from the surface and the molecule apart, and are negative where they lie lower. A reaction's top is its highest saddle, or what stands in for one, and its products may lie higher still. Its barrier is that top above the whole molecule's bound state, as it's given. No barrier was searched between that state and the gas or a path's start, so the desorption barrier is taken as the binding's size. A reaction's values are those of the site where its path was followed, and its product may lie lower at another. A table of the fastest reaction's rates takes each method's own fastest at each temperature. A star marks what is bound to the surface, and ·H a molecule or ligand that has taken up a hydrogen.", "rates": {"about": "Rates are by transition-state theory, from each named method's energies on r²SCAN+rVV10's structures, with a value for each temperature. The spread is the range of the methods' logarithms. rev-vdW-DF2 and optB88-vdW are close kin, so their agreement shows little. Gases are ideal, with their translation, rigid rotation, symmetry number and spin. Calculated vibrations are r²SCAN+rVV10's harmonic ones, of the whole molecule and of the surface's light atoms that it engages. A small imaginary one counts as real, and any under 50 cm⁻¹ is raised to that. Estimated vibrations come from a rule of ours, which turns a gas's rigid motions into soft vibrations and is fitted to calculated ones, so their prefactors are only typical ones. On 919 calculated states, most of them outside that fit, it misses the free energy's thermal part by 12% on average (about 13-fold in a rate at 280 °C), and by far more with bulky ligands, so it's shifted to match a like calculated state where there is one. Every site is taken to cover 0.2 nm², to match the calculated one, to ignore its neighbours and to trap each molecule that strikes it while it's empty. Desorption follows from that by detailed balance. “At once” marks a constant over kT/h, about 10¹³ s⁻¹, where this theory fails and no spread is given. A reaction's rate is how fast an unreacted site is converted for good, if that were its only reaction. A product can fall back until its by-product leaves, or until a further step uses it up, which is assumed to take a second. Only the time that a site spends unreacted is counted, so a rate can exceed that step's. A reaction with no barrier, whose product lies below the bound molecule, is taken straight from the gas, with no wait as that molecule, so its rate is an upper limit. An H atom that splits off an arriving molecule on a metal is assumed not to return. The rate includes the wait for a molecule, so it can't exceed the collisions, and methods that all reach that limit may still differ on the barrier. Tunnelling, other conformers and a weakly bound molecule's free gliding are left out, so the spread isn't the whole error. These are single steps on an ideal face, and not rates of growth.", "celsius": [150, 250, 350], "pressures_Pa": {"precursor": 10, "co-reactant": 100}}, "surfaces": {"Ru(0001)": {"is": "bare Ru(0001)", "work_function_eV": {"r²SCAN+rVV10": 5.15}}, "chlorinated HfO₂": {"is": "chlorinated monoclinic HfO₂(-111), with 2.3 terminal Cl and 6.9 bridging Cl per nm²", "note": "Its Cl are crowded, as close as about 3 Å, so taking one off also releases strain.", "slab's_band_edges_from_the_vacuum_eV": {"r²SCAN+rVV10": {"highest_filled": -7.85, "lowest_empty": -4.2}, "HSE06-D3(BJ)": {"highest_filled": -8.45, "lowest_empty": -3.81}}}}, "precursor_on_the_clean_surfaces": {"Ru(0001)": {"cell": "1.01 nm², 64 atoms before the gas, 3×3 k-points and 540 eV", "whole_molecule": {"held_by": "9 bonds between its C and the face's Ru, 3 bonds between its O and the face's Ru and 3 bonds between its Ru and the face's Ru", "shortest_distances_Å": {"its C to the face's Ru": 2.13, "its O to the face's Ru": 2.13, "its Ru to the face's Ru": 2.76}, "its_most_stretched_bond": "C–O, by 9%", "bader_charge_of_the_bound_molecule_e": -1.48, "binding_energy_eV": {"r²SCAN+rVV10": -4.14, "rev-vdW-DF2": -3.49, "optB88-vdW": -3.22, "spread": "0.92 eV (22%)"}, "vibrations": "calculated", "desorption": {"log10_prefactor_per_second_at_250_C": 20.8, "log10_rate_constant_per_second": {"r²SCAN+rVV10": [-28.4, -19.0, -12.6], "rev-vdW-DF2": [-20.7, -12.7, -7.4], "optB88-vdW": [-17.4, -10.1, -5.1], "spread": [11.0, 8.9, 7.5]}}}, "fastest_reaction_by_r²SCAN+rVV10_at_250_C": {"equation": "Ru(dmbd)(CO)₃ → Ru(dmbd)(CO)₂* + CO*", "doubts": ["Some of these results are doubtful; see the notes after them."], "sort": "scission of its Ru–CO bond", "bader_charge_of_the_gas's_atoms_at_its_end_e": -1.04, "reaction_energy_eV": {"r²SCAN+rVV10": -4.6, "rev-vdW-DF2": -3.95, "optB88-vdW": -3.8, "spread": "0.80 eV (17%)"}, "vibrations": "calculated", "notes_on_the_results": {"doubts": ["No barrier was found on the path to its product, so its rate is an upper limit.", "Its reaction energy is that of a lower form of the product, to which no way was calculated."]}}, "log10_rate_of_the_fastest_reaction_per_site_per_second": {"r²SCAN+rVV10": [4.2, 4.1, 4.1], "rev-vdW-DF2": [4.2, 4.1, 4.1], "optB88-vdW": [4.2, 4.1, 4.1], "spread": [0.0, 0.0, 0.0]}, "other_reactions": [{"equation": "Ru(dmbd)(CO)₃ → C₉H₉O₃Ru* + H*, by C–H scission", "doubts": ["Some of these results are doubtful; see the notes after them."], "r²SCAN+rVV10": {"top_eV": -3.85, "reaction_energy_eV": -4.82}, "notes_on_the_results": {"doubts": ["In its product's settled form a further bond (Ru–C) is 43% longer than in the gas, and so has all but parted.", "Its reaction energy is that of a lower form of the product, to which no way was calculated."]}}]}, "chlorinated HfO₂": {"cell": "1.31 nm², 120 atoms before the gas, 1×1 k-points and 540 eV", "whole_molecule": {"held_by": "no bond or hydrogen bond, going by distances", "shortest_distances_Å": {"its H to the face's Cl": 2.82}, "bader_charge_of_the_bound_molecule_e": -0.01, "binding_energy_eV": {"r²SCAN+rVV10": -0.62, "rev-vdW-DF2": -0.52, "optB88-vdW": -0.75, "HSE06-D3(BJ)": -0.74, "ωB97M-V": -0.7, "spread": "0.23 eV (37%)"}, "vibrations": "calculated", "desorption": {"log10_rate_constant_per_second": {"r²SCAN+rVV10": [12.0, "at once", "at once"], "rev-vdW-DF2": ["at once", "at once", "at once"], "optB88-vdW": [10.4, 11.9, 12.9], "HSE06-D3(BJ)": [10.6, 12.1, 13.0], "ωB97M-V": [11.1, 12.4, "at once"]}}}, "fastest_reaction_by_r²SCAN+rVV10_at_250_C": {"equation": "Ru(dmbd)(CO)₃ → Ru(dmbd)(CO)₂* + CO", "sort": "loss of its CO to the gas", "lengths_at_its_top_Å": {"Ru–C, parting": 2.68, "Ru–Cl, forming": 2.97}, "barrier_eV": {"r²SCAN+rVV10": 1.74, "rev-vdW-DF2": 1.69, "optB88-vdW": 1.62, "HSE06-D3(BJ)": 1.73, "spread": "0.12 eV (7%)"}, "top_eV": {"r²SCAN+rVV10": 1.12, "rev-vdW-DF2": 1.17, "optB88-vdW": 0.87, "HSE06-D3(BJ)": 0.99, "spread": "0.30 eV (27%)"}, "reaction_energy_with_the_by_product_in_the_gas_eV": {"r²SCAN+rVV10": 1.02, "rev-vdW-DF2": 1.07, "optB88-vdW": 0.82, "HSE06-D3(BJ)": 0.81, "spread": "0.26 eV (25%)"}, "desorption_barrier_of_the_by_product_eV": {"r²SCAN+rVV10": 0.19, "rev-vdW-DF2": 0.17, "optB88-vdW": 0.24, "HSE06-D3(BJ)": 0.22, "spread": "0.07 eV (37%)"}, "vibrations": "calculated", "log10_prefactor_per_second_at_250_C": 14.0}, "log10_rate_of_the_fastest_reaction_per_site_per_second": {"r²SCAN+rVV10": [-14.3, -11.6, -9.7], "rev-vdW-DF2": [-14.9, -12.1, -10.2], "optB88-vdW": [-11.3, -9.2, -7.7], "HSE06-D3(BJ)": [-12.8, -10.4, -8.7], "spread": [3.6, 2.9, 2.5]}}}, "co_reactant_on_the_clean_surface": {"Ru(0001)": {"cell": "1.01 nm², 64 atoms before the gas, 3×3 k-points and 510 eV", "doubts": ["Some of these results are doubtful; see the notes after them."], "whole_molecule": {"held_by": "2 bonds between its H and the face's Ru", "shortest_distances_Å": {"its H to the face's Ru": 1.7}, "its_most_stretched_bond": "H–H, by 28%", "bader_charge_of_the_bound_molecule_e": -0.07, "binding_energy_eV": {"r²SCAN+rVV10": -0.68, "rev-vdW-DF2": -0.51, "optB88-vdW": -0.43, "spread": "0.25 eV (37%)"}, "vibrations": "calculated", "desorption": {"log10_prefactor_per_second_at_250_C": 14.7, "log10_rate_constant_per_second": {"r²SCAN+rVV10": [7.1, 8.5, 9.5], "rev-vdW-DF2": [9.1, 10.2, 10.9], "optB88-vdW": [10.1, 11.0, 11.6], "spread": [3.0, 2.5, 2.1]}}}, "fastest_reaction_by_r²SCAN+rVV10_at_250_C": {"equation": "H₂ → H* + H*", "doubts": ["Some of these results are doubtful; see the notes after them."], "sort": "scission of its H–H bond", "lengths_at_its_top_Å": {"H–H, parting": 1.17}, "bader_charge_of_the_gas's_atoms_at_its_end_e": -0.56, "barrier_eV": {"r²SCAN+rVV10": 0.02, "rev-vdW-DF2": 0.03, "optB88-vdW": 0.04, "spread": "0.02 eV"}, "top_eV": {"r²SCAN+rVV10": -0.66, "rev-vdW-DF2": -0.48, "optB88-vdW": -0.38, "spread": "0.28 eV (42%)"}, "reaction_energy_eV": {"r²SCAN+rVV10": -1.38, "rev-vdW-DF2": -1.17, "optB88-vdW": -1.04, "spread": "0.34 eV (25%)"}, "vibrations": "calculated", "notes_on_the_results": {"doubts": ["By r²SCAN+rVV10 at 250 °C its H could return within a second, so its rate holds only if that H is carried off."]}}, "log10_rate_of_the_fastest_reaction_per_site_per_second": {"r²SCAN+rVV10": [6.3, 6.2, 6.2], "rev-vdW-DF2": [6.3, 6.2, 6.2], "optB88-vdW": [6.3, 6.2, 6.2], "spread": [0.0, 0.0, 0.0]}, "notes_on_the_results": {"doubts": ["The bound molecule has a bond far longer than in the gas (H–H, by 28%), so it's only loosely called whole."]}}}, "comparison": {"about": "These are calculated steps on ideal slabs, and no forecast of whether or where a film grows, even where the methods agree. A rule that we built on such steps called 22 of 50 published cases of selective deposition rightly (44%), where always saying “no selectivity” gets 25. What follows comes from the same states as the rates above. The precursor's uptake is how often an empty site gains it for at least a second. Where the bound molecule stays that long, every collision is assumed to count, less any that a calculated saddle before that state turns back. Otherwise it's the collisions times the chance of its likeliest reaction that leaves its central atom there. It has a range where a product can fall back or carry that atom off, or where the whole molecule, if it ignored its neighbours, would fill most sites but leaves within a second, as the further step that uses that state up takes a second or no time. Where r²SCAN+rVV10 has a by-product leave within that second, its calculated exit is the further step, and gives no range.", "log10_of_the_precursor's_uptake_on_Ru(0001)_over_that_on_chlorinated HfO₂": {"r²SCAN+rVV10": [18.5, 15.7, 13.9], "rev-vdW-DF2": [19.1, 16.2, 14.3], "optB88-vdW": [15.5, 13.3, 11.8], "spread": [3.6, 2.9, 2.5]}, "at_250_C": "By r²SCAN+rVV10, on Ru(0001) the precursor binds by 4.1 eV and stays, and is assumed to be taken up at every collision, which is an upper limit, as any barrier on its way in is left out. On chlorinated HfO₂ the precursor is taken up by reacting (Ru(dmbd)(CO)₃ → Ru(dmbd)(CO)₂* + CO), at under 10^-10 s⁻¹. Its calculated uptake is at least tenfold faster on Ru(0001) by all 3 methods."}}